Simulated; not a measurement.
{"formula": "HfFeP", "space_group": "Pnma", "property": "altermagnetism and spin splitting", "method": {"name": "r²SCAN", "program": "The DFT code and BoltzTraP2 26.3.1", "known_error": "Its classing of a given order agreed with a second analysis for all 137 antiferromagnets in our tests, and r²SCAN overstated the largest splitting by 40% in the one metal that we set against photoemission (Yang et al., arXiv:2405.12575)."}, "notes": ["A mean splitting is over a k-mesh with points where symmetry allows no splitting, which in our tests made it typically 5% too low, and can hide most of a small one.", "The remaining notes are on the crystal's structure and ground state.", "r²SCAN puts the magnetic metals Cr, Fe and Co too low in energy beside many of their compounds, so one that has been made can seem unstable, most of all where that element is among its competing phases.", "r²SCAN can give a metal moments that are too large, or that the real one lacks, and can choose the wrong order."], "caution": "Some of these results are doubtful; see the notes after them.", "values": {"is_altermagnet": true, "largest_spin_moment_within_a_sphere_μB": 2.13, "wave_type": "d", "mean_splitting_in_the_top_1_eV_of_filled_states_eV": 0.08, "mean_splitting_in_the_bottom_1_eV_of_empty_states_eV": 0.055, "largest_splitting_in_those_filled_states_eV": 0.399, "largest_spin_polarisation_of_a_current_percent": null, "is_clearly_below_other_sorts_of_order": null, "best_other_order_less_best_altermagnet_meV_per_magnetic_atom": 25}, "structure": {"cell": {"a": 6.339, "b": 3.553, "c": 7.484}, "sites": [["Hf", "4c", 0.032, 0.25, 0.1732], ["Fe", "4c", 0.1334, 0.25, 0.5642], ["P", "4c", 0.2677, 0.25, 0.8746]], "relaxed_in": "r²SCAN", "starting_structure": "a calculated one from the Materials Project"}, "ground_state": {"method": "r²SCAN", "program": "dft", "energy_above_hull_meV_per_atom": 19, "magnetic_order": "antiferromagnetic"}, "notes_on_the_results": {"notes": ["In the calculated order, spins are parallel out to 3.55 Å, and opposed in all of the Fe–Fe pairs at 4.22 Å and in all at 4.40 Å. The real crystal's pattern can be another.", "It is an altermagnet, of d-wave type. No translation or inversion takes one spin's atoms to the other's, but a twofold screw rotation does. So the two spins' bands are split, with a sign that changes across two surfaces through Γ. Of the orders that were searched, the best that isn't an altermagnet lies 30 meV per Fe higher. That compares the best order of each sort on the structure and k-points of the search's rougher runs, and so leaves out what each gains by relaxing. An order that alternates from cell to cell is no altermagnet. For each of the 7 distinct ways to double the cell, the one that is most like this order was also run, with no atom moved from this order's own relaxed structure. The lowest of those, which alternates across the (100) planes, lies 25 meV per Fe higher. The energy that is given for the best other order counts the lowest of the doubled cells too.", "The splittings leave out spin–orbit coupling, and are between each band and the same band of the other spin at its k-point. The largest splitting found in the top 1 eV of the filled states is 0.40 eV, between −0.14 and +0.26 eV from the Fermi level, at a point near k = (0.25, 0.18, 0.29). Bands are paired in order of energy, which understates a splitting where they cross. By BoltzTraP2, at 300 K and with one relaxation time for both spins, a current is polarised by 1% at most, which is less than the k-mesh resolves. Here k is in the reciprocal axes of the conventional cell.", "The remaining notes are on the crystal's structure and ground state.", "The crystal lies 19 meV per atom above another structure of this formula, one built by analogy with a form of HfRuP, in space group P-62m."]}, "run_times": {"this_property": ["BoltzTraP2, band interpolation and Boltzmann transport for one spin (12 atoms, 7 bands, 342 irreducible k-points): 3 s on 16 vCPUs (AMD EPYC).", "r²SCAN single point, 8 runs (spin-polarised): from 2.6 min to 9.5 min (both of those: 24 atoms, 144 k-points) on 4 vCPUs (Intel Xeon), summing to 40 min.", "Together these used 2.7 vCPU-hours."]}}